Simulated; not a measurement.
{"formula": "NdMg12", "space_group": "I4/mmm", "property": "electron–phonon coupling and superconductivity", "method": {"name": "Harmonic phonons and their coupling to the electrons by linear response in r²SCAN, without spin–orbit coupling, and then the isotropic Eliashberg equations, with an assumed μ* of 0.13, the conventional value (arXiv:cond-mat/9604124), which we take at the phonons' root mean square energy", "program": "our DFT code", "known_error": "In our tests on 39 superconductors it gave 0.3 to 5.5 times the measured transition temperature, and typically 1.3 times, on 20 its λ was typically 1.5 times the value inferred from experiment, and a few metals that hardly superconduct, or don't, got transitions of up to 12 K, but no crystal in those tests has 4f moments."}, "notes": ["The mesh of phonons stands for a supercell 12 Å wide. The electrons' smearing of 0.4 eV, with which the phonons were calculated, can hide a weak charge-density wave. For the sums over the Fermi surface, the phonons and their coupling were interpolated onto a much denser mesh.", "The 4f moments of Nd, which would break the pairs and could remove any transition, are left out.", "A transition temperature of zero means that none was found down to 0.1 K.", "The remaining notes are on the crystal's structure and ground state.", "Nd is calculated as trivalent, with its 4f electrons held in the core, so their moment and levels are left out. Its PAW file is pslibrary's, regenerated with an added f projector that was set by agreement with VASP."], "caution": "Some of these results are doubtful; see the notes after them.", "values": {"electron_phonon_coupling_lambda": 0.21, "lambda_by_the_element_that_moves": {"Nd": 0.03, "Mg": 0.18}, "three_lowest_branches_share_of_lambda_percent": 18, "most_strongly_coupled_share_of_the_zone_that_gives_half_of_lambda_percent": 47, "superconducting_temperature_without_4f_moments_K": 0.0, "superconducting_temperature_at_other_mu_star_without_4f_moments_K": {"0.10": 0, "0.16": 0}, "superconducting_temperature_anisotropic_without_4f_moments_K": 0.0, "sommerfeld_coefficient_with_phonon_enhancement_mJ_per_K2_per_mol_of_formula_units": 13, "states_of_both_spins_at_fermi_level_per_eV_per_atom": 0.34, "plasma_energy_eV": 4.3, "root_mean_square_fermi_speed_1e6_m_per_s": 0.71, "coupling_weighted_logarithmic_mean_phonon_energy_meV": 17, "coupling_weighted_root_mean_square_phonon_energy_meV": 21, "lambda_times_mean_square_phonon_energy_meV2": 94, "phonon_energy_below_which_half_of_lambda_lies_meV": 18, "highest_phonon_energy_meV": 44}, "structure": {"cell": {"a": 10.266, "c": 5.89}, "sites": [["Nd", "2a", 0, 0, 0], ["Mg", "8f", 0.25, 0.25, 0.25], ["Mg", "8i", 0.3518, 0, 0], ["Mg", "8j", 0.2873, 0.5, 0]], "relaxed_in": "r²SCAN", "starting_structure": "a measured one from the Crystallography Open Database"}, "ground_state": {"method": "r²SCAN", "program": "our DFT code", "energy_above_hull_meV_per_atom": 0, "magnetic_order_without_4f_moments": "none"}, "notes_on_the_results": {"notes": ["The density of states is averaged over much less than 0.1 eV, and a mean over that range differs from it.", "With an eighth of the points on the mesh for the Fermi surface, λ comes out within 1%. The full mesh's density of states is within 3% of the converged one. The phonons' own mesh wasn't refined."]}, "run_times": {"this_property": ["Our DFT code, r²SCAN single point, 2 runs (13 atoms): 8 s (32 k-points) and 35 s (320 k-points) on 4 vCPUs.", "Our DFT code, r²SCAN relaxation (13 atoms, 160 k-points, 2 steps): 4 s on 16 vCPUs (AMD EPYC).", "Our DFT code, r²SCAN DFPT electron–phonon coupling with its ground state, Boltzmann resistivity and Eliashberg equations (13 atoms, 6×6×6 k-mesh, 2×2×2 q-mesh, 14×14×14 fine k- and q-mesh): 20 min on 60 vCPUs (Intel Xeon).", "Together these used 20 vCPU-hours."]}}